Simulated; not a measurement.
{"material": "amorphous Ga₀.₉Hf₀.₁O₁.₅₅ on 4H-SiC", "family": "amorphous insulators on GaN and silicon carbide", "design": {"channel": "4H-SiC", "host": "Ga", "guest": "Hf", "share": 0.1, "nitrogen": 0}, "what": "one cell of amorphous Ga₀.₉Hf₀.₁O₁.₅₅", "formula": "Ga42Hf5O73", "method": "Quenched from the melt with the learned potential PET-MAD, which also gave the vibrations, and relaxed with its cell in r²SCAN (our DFT code). The gap with vibrations is from one snapshot, so its difference from the gap at rest is noisy. A gap is at Γ. It passes over one filled level for every 20 anions, and up to as many empty ones that are spread over fewer than ten atoms. The optical permittivity is from r²SCAN in VASP.", "check_against_measurements": {"summary": "Barriers for holes were compared with 18 photoemission values from three groups, mostly of simple oxides on GaN. A change of insulator within one group's values was 0.63 eV off, against 1.03 eV for predicting no change, but among the metal oxides alone it was hardly better than predicting no change. Barriers for electrons failed the same check (1.6 eV off, no better than no change), and oxynitrides, the interface's own dipole and the other properties are unchecked.", "properties": {"barrier for holes": {"bar": "missed, with an error in a change of 0.63 eV, where 0.5 was allowed and predicting no change gives 1.03", "least_change_taken_as_resolved": "0.65 eV"}}, "failed": {"barrier for electrons": "an error in a change of 1.63 eV, against a bar of 0.50 and 1.60 for predicting no change"}}, "known_limit": "Against 12 measured cases on GaN and SiC, ten of this method's conduction edges were within about 0.8 eV, as often high as low. MgO's was about 3 eV too low, and that of an oxide of Al and Ti 1.5 eV too high. So a change in the barrier for electrons between insulators was no better than predicting none.", "caveats": ["By our own rule, a cell is partly crystallised if its cations' strongest Bragg peak is over half a perfect crystal's. Glassy ones have 0.15 to 0.4 of it, and some lie between.", "The hybrid's gaps of these glasses can miss those of real films by about 2 eV either way. Silica's is 9.9 eV against a measured 8.9 (Afanas'ev and Stesmans, 2000), and MgO's barriers on GaN are 2.3 eV for holes and 0.1 for electrons, against a measured 1.2 and 2.8 (Supardan and colleagues, 2019)."], "quench_ps": 13.8, "partly_crystallised": false, "density_g_cm3": 5.732, "optical_permittivity_zz": 3.691, "gap_ev": {"r2scan": 2.591, "hse06": 3.708, "dielectric_dependent_pbe0": 4.652, "dielectric_dependent_pbe0_with_vibrations": 4.525}, "cations": {"Ga": {"anions_around": 4.548, "median_bond_angstrom": 1.891}, "Hf": {"anions_around": 6.2, "median_bond_angstrom": 2.089}}, "largest_force_left_ev_angstrom": 0.051, "structure_from_learned_potential": {"lattice_angstrom": [[11.335, 0.0, 0.0], [0.0, 11.335, 0.0], [0.0, 0.0, 11.335]], "sites_fractional": [["O", 0.3585, 0.1818, 0.1328], ["O", 0.4373, 0.4206, 0.2576], ["O", 0.5363, 0.0881, 0.9422], ["O", 0.5123, 0.9808, 0.7542], ["O", 0.9477, 0.1642, 0.3533], ["O", 0.3442, 0.8633, 0.9018], ["O", 0.7827, 0.1218, 0.0605], ["Ga", 0.5772, 0.6696, 0.8174], ["O", 0.6342, 0.5441, 0.428], ["O", 0.9574, 0.863, 0.412], ["O", 0.5672, 0.5261, 0.9237], ["O", 0.3701, 0.1832, 0.3943], ["O", 0.9973, 0.7245, 0.1769], ["O", 0.5387, 0.1877, 0.6236], ["Ga", 0.2561, 0.4722, 0.6487], ["O", 0.8001, 0.4135, 0.0528], ["Ga", 0.554, 0.9578, 0.2438], ["Ga", 0.1899, 0.8811, 0.5265], ["Hf", 0.184, 0.2468, 0.0495], ["Hf", 0.353, 0.7807, 0.2957], ["O", 0.1786, 0.6196, 0.9939], ["Ga", 0.9168, 0.5266, 0.4426], ["Ga", 0.9475, 0.3793, 0.9572], ["Ga", 0.0187, 0.6146, 0.027], ["Ga", 0.019, 0.0736, 0.7249], ["Hf", 0.9054, 0.8142, 0.5852], ["Ga", 0.2355, 0.1678, 0.7753], ["O", 0.0586, 0.6081, 0.4125], ["O", 0.2533, 0.8479, 0.1477], ["Ga", 0.0151, 0.024, 0.3998], ["Ga", 0.2626, 0.7639, 0.0081], ["Ga", 0.4858, 0.444, 0.8063], ["O", 0.835, 0.5799, 0.3018], ["O", 0.5923, 0.7894, 0.9203], ["Hf", 0.2456, 0.0258, 0.1983], ["Hf", 0.6725, 0.6659, 0.2957], ["Ga", 0.9971, 0.0662, 0.1067], ["O", 0.0853, 0.223, 0.7222], ["O", 0.5618, 0.3122, 0.4335], ["O", 0.3141, 0.1193, 0.6415], ["Ga", 0.2266, 0.4773, 0.9326], ["O", 0.3302, 0.3418, 0.5849], ["Ga", 0.496, 0.9309, 0.9175], ["O", 0.8387, 0.6437, 0.5429], ["O", 0.7372, 0.155, 0.4885], ["Ga", 0.6761, 0.5816, 0.5892], ["O", 0.4337, 0.6549, 0.7489], ["O", 0.9507, 0.3903, 0.3293], ["O", 0.8741, 0.2843, 0.8509], ["Ga", 0.9677, 0.8707, 0.898], ["Ga", 0.0269, 0.3388, 0.6188], ["O", 0.0984, 0.4773, 0.6431], ["Ga", 0.8209, 0.1452, 0.9034], ["Ga", 0.4217, 0.0005, 0.6258], ["O", 0.2135, 0.3965, 0.3435], ["O", 0.166, 0.0315, 0.4694], ["O", 0.7387, 0.3185, 0.2782], ["O", 0.165, 0.0642, 0.0457], ["Ga", 0.0784, 0.2902, 0.3376], ["O", 0.1211, 0.8135, 0.8964], ["O", 0.6328, 0.5205, 0.1869], ["Ga", 0.5681, 0.1439, 0.7816], ["Ga", 0.5948, 0.4178, 0.3156], ["O", 0.7453, 0.9038, 0.5738], ["O", 0.2755, 0.6171, 0.2655], ["O", 0.8987, 0.7217, 0.972], ["O", 0.8939, 0.7923, 0.7633], ["Ga", 0.4149, 0.7006, 0.5944], ["Ga", 0.0482, 0.7515, 0.3263], ["O", 0.8837, 0.3808, 0.5376], ["O", 0.718, 0.6097, 0.7549], ["O", 0.1626, 0.0206, 0.7785], ["O", 0.0042, 0.2242, 0.0731], ["O", 0.7156, 0.7414, 0.1367], ["Ga", 0.546, 0.7438, 0.0764], ["O", 0.1154, 0.3611, 0.9267], ["O", 0.3012, 0.2123, 0.9104], ["Ga", 0.224, 0.873, 0.7859], ["O", 0.9248, 0.9305, 0.0538], ["Ga", 0.5726, 0.1478, 0.4416], ["O", 0.3146, 0.8636, 0.6397], ["O", 0.516, 0.291, 0.8501], ["Ga", 0.2129, 0.5466, 0.3999], ["O", 0.5588, 0.4621, 0.6561], ["O", 0.3006, 0.5876, 0.5391], ["O", 0.7279, 0.1073, 0.7659], ["Ga", 0.257, 0.1951, 0.509], ["O", 0.1803, 0.2109, 0.2371], ["Ga", 0.8342, 0.2679, 0.4126], ["O", 0.3935, 0.9579, 0.2856], ["O", 0.5219, 0.9977, 0.4974], ["Ga", 0.6901, 0.2018, 0.162], ["O", 0.5225, 0.905, 0.0944], ["Ga", 0.8604, 0.6425, 0.8244], ["O", 0.6498, 0.8481, 0.3394], ["O", 0.5045, 0.7013, 0.2379], ["O", 0.32, 0.4609, 0.8008], ["O", 0.9337, 0.0287, 0.8544], ["O", 0.6101, 0.106, 0.2754], ["O", 0.9345, 0.0256, 0.5965], ["O", 0.3012, 0.4114, 0.0645], ["Ga", 0.863, 0.7959, 0.1153], ["Ga", 0.6428, 0.4411, 0.0414], ["Ga", 0.7721, 0.0608, 0.6155], ["Ga", 0.4541, 0.218, 0.9968], ["O", 0.577, 0.2965, 0.0847], ["Ga", 0.8702, 0.4528, 0.1975], ["O", 0.3998, 0.6586, 0.0478], ["O", 0.1075, 0.2584, 0.4969], ["Ga", 0.4925, 0.336, 0.5773], ["O", 0.4275, 0.7844, 0.455], ["O", 0.0793, 0.8268, 0.628], ["O", 0.5884, 0.7218, 0.5906], ["Ga", 0.3369, 0.2905, 0.2763], ["Ga", 0.3662, 0.5332, 0.1563], ["O", 0.1941, 0.8014, 0.3846], ["O", 0.0048, 0.4742, 0.105], ["Ga", 0.604, 0.8555, 0.4966], ["O", 0.961, 0.5325, 0.8784], ["O", 0.071, 0.9988, 0.2436]]}, "structure_after_r2scan": {"lattice_angstrom": [[11.313, 0.256, -0.328], [0.256, 11.359, -0.087], [-0.328, -0.087, 11.263]], "sites_fractional": [["O", 0.3547, 0.2274, 0.1273], ["O", 0.448, 0.425, 0.2572], ["O", 0.5291, 0.1113, 0.9494], ["O", 0.4975, 0.9967, 0.762], ["O", 0.9357, 0.1631, 0.359], ["O", 0.3406, 0.8671, 0.8973], ["O", 0.7821, 0.127, 0.0701], ["Ga", 0.5924, 0.68, 0.8134], ["O", 0.6447, 0.5559, 0.433], ["O", 0.9526, 0.8513, 0.4187], ["O", 0.5835, 0.5399, 0.9228], ["O", 0.3899, 0.19, 0.3967], ["O", 0.9951, 0.7254, 0.1733], ["O", 0.5334, 0.1939, 0.6237], ["Ga", 0.238, 0.4864, 0.6328], ["O", 0.8163, 0.4279, 0.0618], ["Ga", 0.5356, 0.9604, 0.2507], ["Ga", 0.1878, 0.8728, 0.5196], ["Hf", 0.1844, 0.201, 0.0557], ["Hf", 0.3573, 0.7649, 0.2915], ["O", 0.189, 0.6139, 0.9993], ["Ga", 0.9424, 0.5207, 0.4562], ["Ga", 0.9576, 0.3791, 0.9659], ["Ga", 0.0339, 0.6153, 0.0365], ["Ga", 0.0139, 0.0799, 0.7262], ["Hf", 0.9091, 0.8047, 0.5889], ["Ga", 0.2349, 0.1632, 0.766], ["O", 0.0725, 0.6012, 0.3996], ["O", 0.2394, 0.8245, 0.1521], ["Ga", 0.991, 0.0161, 0.4083], ["Ga", 0.2643, 0.7659, 0.0016], ["Ga", 0.467, 0.4771, 0.8133], ["O", 0.8481, 0.5893, 0.3104], ["O", 0.5927, 0.8043, 0.9154], ["Hf", 0.2006, 0.9878, 0.2321], ["Hf", 0.6816, 0.6696, 0.2969], ["Ga", 0.9397, 0.0711, 0.1207], ["O", 0.0774, 0.2288, 0.7266], ["O", 0.5722, 0.3245, 0.4464], ["O", 0.3063, 0.1231, 0.6283], ["Ga", 0.2237, 0.467, 0.9312], ["O", 0.3364, 0.3607, 0.5814], ["Ga", 0.4853, 0.9509, 0.9236], ["O", 0.8584, 0.6393, 0.5509], ["O", 0.7275, 0.1418, 0.4898], ["Ga", 0.6764, 0.5785, 0.5972], ["O", 0.4384, 0.6465, 0.7567], ["O", 0.9629, 0.3914, 0.3338], ["O", 0.8677, 0.2894, 0.8625], ["Ga", 0.9691, 0.8735, 0.899], ["Ga", 0.0239, 0.3273, 0.6065], ["O", 0.0781, 0.4756, 0.5999], ["Ga", 0.8191, 0.1503, 0.9041], ["Ga", 0.4139, 0.9976, 0.6226], ["O", 0.2222, 0.3789, 0.3403], ["O", 0.1547, 0.012, 0.4419], ["O", 0.7302, 0.3102, 0.2851], ["O", 0.178, 0.0304, 0.0637], ["Ga", 0.0753, 0.2704, 0.3333], ["O", 0.123, 0.8132, 0.8951], ["O", 0.6369, 0.5232, 0.1924], ["Ga", 0.556, 0.1553, 0.7872], ["Ga", 0.6031, 0.4233, 0.3239], ["O", 0.7465, 0.8946, 0.5816], ["O", 0.2904, 0.6023, 0.2522], ["O", 0.9038, 0.7098, 0.9694], ["O", 0.9053, 0.7888, 0.7652], ["Ga", 0.4144, 0.6974, 0.599], ["Ga", 0.0428, 0.7446, 0.3265], ["O", 0.8748, 0.3679, 0.5363], ["O", 0.7333, 0.6075, 0.7572], ["O", 0.1626, 0.0199, 0.7649], ["O", 0.0023, 0.2078, 0.0753], ["O", 0.7146, 0.7418, 0.1356], ["Ga", 0.5491, 0.7539, 0.067], ["O", 0.126, 0.3475, 0.9549], ["O", 0.2961, 0.1939, 0.9099], ["Ga", 0.2156, 0.8669, 0.7766], ["O", 0.9013, 0.9279, 0.0389], ["Ga", 0.559, 0.1541, 0.4483], ["O", 0.3197, 0.8592, 0.6335], ["O", 0.4939, 0.3122, 0.8342], ["Ga", 0.2239, 0.5364, 0.3786], ["O", 0.563, 0.4763, 0.662], ["O", 0.2957, 0.5939, 0.5309], ["O", 0.7187, 0.1089, 0.7707], ["Ga", 0.2786, 0.2271, 0.5048], ["O", 0.177, 0.176, 0.2468], ["Ga", 0.8161, 0.2575, 0.4222], ["O", 0.3783, 0.948, 0.2907], ["O", 0.5188, 0.9957, 0.5044], ["Ga", 0.6727, 0.2001, 0.1671], ["O", 0.5152, 0.9141, 0.0942], ["Ga", 0.8801, 0.6346, 0.8207], ["O", 0.6446, 0.8482, 0.3473], ["O", 0.511, 0.7063, 0.231], ["O", 0.2921, 0.4781, 0.7875], ["O", 0.9361, 0.0341, 0.853], ["O", 0.5933, 0.1084, 0.2744], ["O", 0.93, 0.0276, 0.5933], ["O", 0.3704, 0.4308, 0.011], ["Ga", 0.8564, 0.7921, 0.1024], ["Ga", 0.6564, 0.4495, 0.0428], ["Ga", 0.7629, 0.0529, 0.6219], ["Ga", 0.443, 0.2606, 0.9882], ["O", 0.5882, 0.3082, 0.0722], ["Ga", 0.8948, 0.471, 0.2034], ["O", 0.4089, 0.67, 0.0383], ["O", 0.1171, 0.2484, 0.4944], ["Ga", 0.5033, 0.349, 0.5889], ["O", 0.4371, 0.7695, 0.4555], ["O", 0.0932, 0.8203, 0.6325], ["O", 0.5887, 0.7266, 0.6171], ["Ga", 0.3534, 0.2966, 0.2745], ["Ga", 0.396, 0.5368, 0.1378], ["O", 0.1939, 0.7969, 0.373], ["O", 0.0249, 0.478, 0.1153], ["Ga", 0.597, 0.8485, 0.5038], ["O", 0.9845, 0.5212, 0.876], ["O", 0.0181, 0.9832, 0.2413]]}, "run_times": ["r²SCAN and HSE06 on the channel's crystal in our DFT code (8 atoms): 8 s on 16 vCPUs (Intel Xeon).", "melt, quench and vibrations of the glass with PET-MAD, 6 runs (120 atoms): 2,593 to 2,874 s each on 4 vCPUs (AMD EPYC).", "r²SCAN relaxation of the glass in our DFT code, 6 runs (120 atoms): 208 to 909 s each on 16 vCPUs (AMD EPYC, Intel Xeon).", "levels of the glass in our DFT code, once with HSE06 and twice with dielectric-dependent PBE0, 6 runs (120 atoms): 415 to 1,217 s each on 16 vCPUs (AMD EPYC, Intel Xeon).", "melt and quench of the insulator on the channel with PET-MAD, 10 runs (292 atoms): 1,308 to 3,295 s each on 16 vCPUs (AMD EPYC).", "r²SCAN relaxation of the stack in our DFT code, 10 runs (388 atoms): 197 to 800 s each on 16 vCPUs (AMD EPYC, Intel Xeon)."]}